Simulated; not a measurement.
{"formula": "CaMn4S8", "space_group": "R-3m", "property": "relaxed structure and formation energy", "method": {"name": "r²SCAN", "program": "dft", "known_error": "On magnetic metals in our tests, it missed measured formation enthalpies by 0.08 eV per atom and volumes by 2% on average. Its competing phases and elements may have used any of our builds. Put on one zero, their energies agreed within 0.13 meV per atom in nine of ten, but about one magnetic run in fifty ended in another state."}, "notes": ["A learned potential took the relaxation's first steps, and DFT finished it. No distortion of lower symmetry was looked for, except any that an order of spins or orbitals brings, so the crystal may be unstable against one.", "The hull is built from a list of measured and predicted phases of these elements, in the same method. Most of those were relaxed by a learned potential and then loosely by DFT, which in a few left the potential's cell as it was.", "In our tests the cohesive energies of 22 transition metals missed by 0.4 eV per atom on average, and a compound carries its elements' errors in proportion.", "The states at the Fermi level are averaged over about 0.1 eV.", "A label such as Mn1 counts that element's sites, in the structure's order.", "The formation energy is relative to fcc Ca, antiferromagnetic δ-Mn (lower in r²SCAN than its usual form) and orthorhombic S₈.", "The relaxed crystal is itself among the listed phases, one from the Materials Project.", "Without a U, r²SCAN can turn an insulating sulfide or selenide with moments into a metal, as r²SCAN did GaV₄S₈ in our tests, though most such metals had no gap in HSE06 either.", "r²SCAN can give a metal moments that are too large, or that the real one lacks, and can choose the wrong order."], "caution": "Some of these results are doubtful; see the notes after them.", "values": {"formation_energy_eV_per_atom": -1.049, "energy_above_hull_meV_per_atom": 43, "cohesive_energy_eV_per_atom": 4.02, "band_gap_eV": 0.0, "states_at_fermi_level_per_eV_per_atom": 0.35, "unenhanced_sommerfeld_coefficient_mJ_per_K2_per_mol_of_atoms": 0.83, "density_g_per_cm3": 3.09, "volume_Å3_per_atom": 21.34, "magnetic_order": "ferrimagnetic", "kind_of_order_is_decided_in_this_method": false, "net_moment_μB_per_formula_unit": 4.53, "dimensions_of_bonding": 3, "is_polar": false, "nearest_neighbours_Å": {"Mn–S": 2.37, "Ca–S": 2.8}, "neighbours": {"Ca": "6 S at 2.80 Å", "Mn1": "6 S at 2.45 Å [MnS₆ octahedron, angles 86 to 94°]", "Mn2": "6 S (4 at 2.37 and 2 at 2.38 Å) [MnS₆ octahedron, angles 86 to 94°]", "S1": "3 Mn at 2.38 Å", "S2": "3 Mn (2 at 2.37 and 1 at 2.45 Å) and 1 Ca at 2.80 Å"}, "shortest_distances_of_other_pairs_Å": {"Mn–Mn": 3.46, "Ca–Mn": 3.89}, "lowest_mixture_of_other_formulas": [{"formula": "MnS2", "space_group": "P-3m1", "share_of_atoms": 0.692, "formation_energy_eV_per_atom": -0.782, "structure_is_by_analogy": true}, {"formula": "CaS", "space_group": "Fm-3m", "share_of_atoms": 0.154, "formation_energy_eV_per_atom": -2.461, "structure_is_from": "the Materials Project"}, {"formula": "MnS", "space_group": "F-43m", "share_of_atoms": 0.154, "formation_energy_eV_per_atom": -1.12, "structure_is_from": "the Materials Project"}], "energy_above_that_mixture_meV_per_atom": 43}, "structure": {"cell": {"a": 6.926, "c": 20.029}, "sites": [["Ca", "3a", 0, 0, 0], ["Mn", "3b", 0, 0, 0.5], ["Mn", "9d", 0.5, 0, 0.5], ["S", "6c", 0, 0, 0.231], ["S", "18h", 0.1611, 0.8389, 0.1009]], "relaxed_in": "r²SCAN", "before_relaxation": {"source": "a calculated one from the Materials Project", "space_group": "R-3m", "cell": {"a": 6.952, "c": 20.117}, "sites": [["Ca", "3a", 0, 0, 0], ["Mn", "3b", 0, 0, 0.5], ["Mn", "9d", 0.5, 0, 0.5], ["S", "6c", 0, 0, 0.2307], ["S", "18h", 0.1611, 0.8389, 0.1008]]}}, "notes_on_the_results": {"notes": ["Through its 6 S, Ca shares edges with 6 Mn, and corners with 6 Mn. Through its 6 S, Mn1 shares edges with 6 Mn, and corners with 6 Ca. Through its 6 S, Mn2 shares edges with 2 Ca and 6 Mn.", "The MnS in the mixture lies 45 meV per atom below its usual form, which is in space group Fm-3m (COD 9008675).", "Learned potentials relaxed some other structures of this formula and put them higher, and DFT didn't calculate them, so one may still be lower.", "The magnetic order is undecided, since the lowest states are too close to rank with confidence.", "The Mn ions lie on a symmetry axis and, by a rough count from the net moment, may have their d level partly filled, and no run started from a Jahn–Teller distortion that alternates from ion to ion. So r²SCAN could have missed a gap that needs such a distortion, or an order of the orbitals or charges."]}, "run_times": {"relaxation_and_ground_state": ["The learned potential PET-OMat, first guess at the structure, which DFT may not use (13 atoms): 7 s on 4 vCPUs (Intel Xeon).", "r²SCAN single point (13 atoms, 50 k-points, spin-polarised): 7 s on 4 vCPUs (AMD EPYC).", "r²SCAN single point, 12 runs (spin-polarised): from 7 s (13 atoms, 196 k-points, light settings) to 26 s (26 atoms, 100 k-points, light settings) on 16 vCPUs (AMD EPYC), summing to 2.6 min.", "r²SCAN relaxation, 3 runs (spin-polarised): from 14 s (13 atoms, 162 k-points, 4 steps) to 23 s (13 atoms, 196 k-points, 8 steps) on 16 vCPUs, summing to 56 s.", "r²SCAN single point with band energies (13 atoms, 400 k-points, bands at 94 k-points, spin-polarised): 20 s on 16 vCPUs (AMD EPYC).", "Together these used 63 vCPU-minutes."]}}